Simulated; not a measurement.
{"formula": "GdSF", "space_group": "P4/nmm", "property": "magnetocrystalline anisotropy and orbital moments", "method": {"name": "r²SCAN with spin–orbit coupling, in the projected form, by second variation, and then self-consistently", "program": "dft", "known_error": "On insulators of Gd and Eu in our tests, the results that passed our checks missed the measured anisotropy by up to 0.4 meV for each such atom. r²SCAN has no unique form for spins that can tilt. On 60 random magnets with small cells, in the DFT code but with older PAW data and coarser k-meshes, the spin–orbit part in its multicollinear form, which we trust less, differed from the projected form's by a median of 21%, and had the other sign for 6."}, "notes": ["These values belong to the calculated collinear order, which may well not be the real one, and another order would have others.", "In the calculated order, spins are opposed in half of the Gd–Gd pairs at 3.84 Å and in half at 4.15 Å. The real crystal's pattern can be another.", "A half-filled f shell has next to no orbital moment, so its own anisotropy is small. In our tests on gadolinium and on compounds of it and of europium, the results that passed our checks missed the measured anisotropy by up to 0.4 meV for each such atom in insulators, in r²SCAN, and by up to 1.8 in metals, in PBEsol.", "The anisotropy is for 0 K, and includes the dipolar energy. We haven't tested the orbital moments against measurements.", "The remaining notes are on the crystal's structure and ground state.", "The gap in r²SCAN is typically 20 to 30% too narrow, by our tests.", "r²SCAN can choose the wrong magnetic order, or give one to a crystal that really has none."], "values": {"anisotropy_constant_MJ_per_m3": 0.034, "anisotropy_energy_meV_per_magnetic_atom": 0.011, "easy_axis": "[0 0.69 1]", "hard_axis": "[0 1 −0.21]", "direction_is_clear_of_the_known_error": false, "orbital_moments_μB": {"spins along [0 0.69 1]": {"Gd": 0.015}, "spins along a": {"Gd": 0.016}}}, "structure": {"origin_choice": 2, "cell": {"a": 3.836, "c": 6.859}, "sites": [["Gd", "2c", 0.25, 0.25, 0.2287], ["S", "2c", 0.25, 0.25, 0.6465], ["F", "2a", 0.75, 0.25, 0]], "relaxed_in": "r²SCAN", "starting_structure": "a measured one from the Crystallography Open Database"}, "ground_state": {"method": "r²SCAN", "program": "dft", "energy_above_hull_meV_per_atom": 0, "magnetic_order": "antiferromagnetic"}, "notes_on_the_results": {"notes": ["Spin–orbit coupling is added to the collinear state by second variation, and then self-consistently. In r²SCAN the spin moments within atomic spheres are Gd ±6.92 μB. Without spin–orbit coupling, and on a rough k-mesh, the gap is about 1.7 eV. With the coupling, the narrowest in the self-consistent runs is 1.67 eV.", "The easiest direction comes out as [0 0.69 1]. Spins along a cost 0.0107 meV per magnetic atom more, and along [0 1 −0.21], the hardest, 0.3085. The barrier between the first two is K = 0.034 MJ/m³, to within about 0.010 from the k-points and their smearing. K is less than semilocal functionals can miss by for half-filled f shells, so which direction is easier isn't settled. The order has less symmetry than the crystal, and this is for the domain whose spins are reversed by the shortest step along b and kept by that along a.", "In meV per magnetic atom, the energy along a less that along [0 0.69 1] is made of +0.066 from spin–orbit coupling in second variation, −0.002 from making it self-consistent and −0.053 from the dipolar fields between the atoms (without a sample's shape). Half the change in each element's spin–orbit energy is Gd +0.058, S +0.012, F −0.001. That splits what two elements cause together equally between them, and would add up to the first part if second order were exact.", "Orbital moments are means over a site's atoms, projected on orthogonalised (Löwdin) atomic orbitals, in second variation, and positive where parallel to the atom's spin.", "The dipolar part is summed over the spin density of the run without spin–orbit coupling. It leaves out each atom's field on itself, taking an atom to be all the points that lie nearest to it. With touching spheres as the atoms, it would be −0.054 meV per magnetic atom, in place of −0.053.", "In its projected form, r²SCAN sees the spin density only along the direction that is being tested, so a tilt of the spins away from that direction has no exchange field.", "The finest k-mesh has 432 points, with a smearing of 0.05 eV. The directions are compared by their free energies at that smearing. The PAW data and the cutoff, of 627 eV, are the defaults of the DFT code."]}, "run_times": {"this_property": ["r²SCAN single point (12 atoms, 54 k-points, spin-polarised): 6 s on 16 vCPUs (Intel Xeon).", "NumPy and SciPy, dipolar sum over the spin density: 3 s on 16 vCPUs (Intel Xeon).", "r²SCAN single point with force-theorem magnetic anisotropy, continued from the converged state (12 atoms, 54 k-points, 432-point k-mesh for the non-self-consistent bands, spin-polarised): 61 s on 16 vCPUs (Intel Xeon).", "r²SCAN+SOC single point, 4 runs (12 atoms, 432 k-points, non-collinear): 88 s to 2.1 min each on 16 vCPUs (Intel Xeon), summing to 7.7 min.", "Together these used 2.4 vCPU-hours."]}}